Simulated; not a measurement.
{"property": "core-level binding energies and their shifts (XPS)", "surface": "amorphous SiO₂ with 4.1 OH per nm²", "species": "BH3 (borane), after a reaction on the surface. It is split into BH2 (bonded to the surface's O) and H (bonded to the surface's Si). Within the adsorbate 1 B–H bond opened. Within the slab 1 Si–O bond opened.", "structure_from": "r²SCAN+rVV10 in our DFT code relaxed it, after a search with a learned potential. That search was for the whole adsorbate and met this product on the way, so other products may lie lower, and the barrier to it wasn't calculated. In that functional it lies at -1.34 eV from the clean slab and the free adsorbate.", "series": ["Core levels of the products of the adsorption of compounds of B on amorphous SiO₂ with 4.1 OH per nm², changing the ligands", "Core levels of the products of the adsorption of the compounds MH3 on amorphous SiO₂ with 4.1 OH per nm², changing the central atom M", "Core levels of the products of the adsorption of BH3 on hydroxylated amorphous oxides, changing the oxide", "Core levels of the products of the adsorption of BH3 on hydroxylated SiO₂, changing its form and face", "Core levels of the products of the adsorption of BH3 on the metals, nitrides and oxides that meet in selective deposition, changing the surface"], "slab": "The slab was cut from a glass that the learned potential PET-MAD-S 1.6 quenched from the melt, and that r²SCAN+rVV10 relaxed to zero stress. Its lower part is held, and the cut bonds there are capped with H or OH. That potential chose which silanols to condense, and annealed the top, and r²SCAN+rVV10 then chose among several forms. Here its cell has 60 O, 29 Si, 15 H and B in all, on 1.45 nm², which makes 0.69 of the added species per nm². This is one patch of 1.5 nm² of one glass, whose sites differ from each other and from other patches'. It has strained small rings, and hollows about 5 Å deep. The clean face is metastable, as a rearranged form of a slab of 101 atoms lies about 1.6 eV lower in r²SCAN+rVV10.", "definition": "A binding energy is the energy that takes one electron out of that atom's core shell, with the other electrons relaxed and the nuclei held, as in the main line of an X-ray photoelectron spectrum (XPS). It counts from the clean face's vacuum level, with the substrate's own lines held where they are on the clean face, as spectra are aligned in practice. A measured spectrum counts from the sample's Fermi level, and so lies several eV lower, so it's the distances between the lines here, the substrate's included, that compare with one. A shift is this line less the other, so that a positive one is a higher binding energy. Its initial-state part is the change in the depth of the shell's Kohn–Sham level without a hole, and its final-state part is the rest, which is negative where the hole is better screened. Satellites, multiplets and vibrations are left out.", "method": "Plane-wave PAW DFT in VASP 6.6.1, in r²SCAN, HSE06 and PBEsol, all on that one structure, with a cutoff of 450 eV, real-space projectors, Gaussian smearing of 0.05 eV, the Γ point, and the Coulomb kernel cut off across the vacuum. The PAW files are O, Si_GW, H and B. Each energy is the difference of two self-consistent total energies, with and without the hole (ΔSCF). The hole is spherical and has no spin, and the rest of the core is frozen. The runs have no spin. The electron leaves the slab. Our own classical correction turns the thin slab, with a hole in every cell, into a thick solid with one hole. It treats the hole as a charge in a layered dielectric (after Komsa and Pasquarello, Phys. Rev. Lett. 110, 095505, 2013), whose permittivity is the slab's own answer to a field in r²SCAN. With a hole the bands' fillings are held, with few or no empty bands, so VASP's warnings of too few bands and of their order are expected. The energy is minimised until a step gains under 3 meV, or for at most 16 steps (twice, if those still gain over 30), in PBEsol from the ground state's orbitals, and then in each other functional from the last one's. That aims at the state which grows out of the ground state, though where the hole pulls an empty level down, electrons can drift into it. Charges are Bader's, from critic2, and count the hole's own. They're only a rough guide to a shift, since a hole makes its atom's basin swell, and the border between two atoms of one element moves easily. So a species' gain of Bader electrons overstates what the hole draws from the slab, most of all where its atom is bonded to the surface. A bond here is a distance within about 0.4 Å of the sum of two covalent radii.", "scale": "The calculation gives only differences, so each functional is made to match one measured line of each element, which no shift depends on: B 1s at 199.98 eV in BCl3 gas (as given by Beach, 1985); O 1s at 539.9 eV in H2O gas (as given by Ozaki et al., 2016); Si 2p3/2 at 107.1 eV in SiH4 gas (our estimate from the 107.3 eV that Ozaki et al., 2016 give for Si 2p, which we take for the doublet's centre).", "known_errors": "Our lab check was on OH, water and small molecules on oxides, half of them on TiO₂. r²SCAN missed 14 measured shifts between two lines of one element in one sample by 0.30 eV on average, or 11% of their mean size (HSE06 by 0.31 eV and PBEsol by 0.29 eV), and by 1.1 at most, and had the right sign in 14 of the 14 of 0.2 eV or more. It missed 4 distances between lines of unlike elements by 0.34 eV on average, or 0.16% (HSE06 by 0.26 eV and PBEsol by 0.53 eV), and by 0.5 at most. That met our own marks. It had no case like this one, with such a species on this sort of substrate, so these values' errors may be larger. On the molecules by which we chose the PAW files, r²SCAN's shifts differed on average from those of all-electron PySCF, whose whole core relaxes, by 0.10 eV for B (3%; 5 molecules; 0.12 eV in the final-state part alone), 0.03 eV for O (2%; 8 molecules; 0.05 eV in the final-state part alone) and 0.18 eV for Si (7%; 6 molecules; 0.11 eV in the final-state part alone). In tests on a few insulators and semiconductors, a line moved by 0.03 eV on average and 0.16 at most with the holes twice as far apart, at the same coverage (21 holes, in PBEsol); by 0.03 eV on average and 0.10 at most with a thicker slab (9 holes, in PBEsol); by 0.01 eV on average and 0.08 at most with a finer k-mesh (15 holes, in PBEsol); by 0.03 eV on average and 0.13 at most with a cutoff of 600 eV and exact projectors (9 holes, in r²SCAN). Between our thin slabs of one compound, the distance of the substrate's own lines from each other varies by up to about 0.4 eV (0.7 in SrTiO₃). No shift of a surface species from a free molecule was checked against measurements, and such a one also has the error of the face's vacuum level. The lines are for this coverage, and include the field of the species in the other cells. In three PBEsol tests outside metals, a quarter of the coverage moved a line by 0.14 to 0.37 eV, or 14 to 27% of the species' change to the vacuum level. A line also depends on its structure: bonds 0.02 Å shorter moved one molecule's Hf 4f by 0.22 eV.", "substrate": {"about": "Its own lines are of a hole on one atom near the clean slab's middle, which is only 5 Å under its outermost atoms, moved by their initial-state shifts to the mean of that element's atoms there.", "binding_energy_eV": {"Si 2p3/2": {"r²SCAN": 108.86, "HSE06": 108.91, "PBEsol": 108.59}, "O 1s": {"r²SCAN": 538.2, "HSE06": 538.17, "PBEsol": 538.16}}, "standard_deviation_of_those_atoms'_levels_in_r²SCAN_eV": {"Si": 0.18, "O": 0.16}, "electronic_permittivity_in_the_slab's_middle_in_r²SCAN": 2.3, "change_of_the_vacuum_level_from_the_clean_face's_in_r²SCAN_eV": -0.25}, "lines": [{"line": "B 1s", "atom": "B1", "which_is": "B in BH2, bonded to 2 H, and to O of the surface", "atoms_like_it_with_itself": 1, "bond_lengths_ang": {"H": [1.19, 1.2], "surface O": [1.37]}, "height_over_the_clean_face's_outermost_heavy_atom_ang": -0.5, "binding_energy_eV": {"r²SCAN": 197.32, "HSE06": 197.3, "PBEsol": 197.3}, "shifts": [{"from": "free BH3's B bonded to 3 H", "eV": {"r²SCAN": -0.52, "HSE06": -0.38, "PBEsol": -0.89}, "initial-state_part_in_r²SCAN_eV": 1.22, "final-state_part_in_r²SCAN_eV": -1.74}], "in_r²SCAN": {"bader_charge_without_and_with_the_hole_e": [2.02, 0.68], "species'_gain_of_bader_electrons_with_the_hole": 0.63, "correction_for_the_hole's_images_already_included_eV": 2.23}}, {"line": "O 1s", "atom": "O2", "which_is": "surface O bonded to Si, and to B of the species", "atoms_like_it_with_itself": 1, "bond_lengths_ang": {"Si": [1.65], "species B": [1.37]}, "hydrogen_bonds": ["accepted from O, 1.90 Å from the H"], "height_over_the_clean_face's_outermost_heavy_atom_ang": -0.7, "binding_energy_eV": {"r²SCAN": 538.89, "HSE06": 538.88, "PBEsol": 538.9}, "shifts": [{"from": "the substrate's own line", "eV": {"r²SCAN": 0.68, "HSE06": 0.71, "PBEsol": 0.73}, "initial-state_part_in_r²SCAN_eV": 0.65, "final-state_part_in_r²SCAN_eV": 0.03}], "in_r²SCAN": {"bader_charge_without_and_with_the_hole_e": [-1.6, -0.91], "correction_for_the_hole's_images_already_included_eV": 2.23}}, {"line": "Si 2p3/2", "atom": "Si3", "which_is": "surface Si bonded to H and 3 O", "atoms_like_it_with_itself": 1, "bond_lengths_ang": {"H": [1.48], "O": [1.61, 1.62, 1.62]}, "height_over_the_clean_face's_outermost_heavy_atom_ang": -3.5, "binding_energy_eV": {"r²SCAN": 108.38, "HSE06": 108.43, "PBEsol": 108.16}, "shifts": [{"from": "the substrate's own line", "eV": {"r²SCAN": -0.48, "HSE06": -0.48, "PBEsol": -0.43}, "initial-state_part_in_r²SCAN_eV": -0.39, "final-state_part_in_r²SCAN_eV": -0.09}], "in_r²SCAN": {"bader_charge_without_and_with_the_hole_e": [3.1, 3.06], "correction_for_the_hole's_images_already_included_eV": 2.07}}], "agreement_of_the_functionals": {"shifts_whose_sign_they_agree_on": 3, "shifts_whose_sign_they_disagree_on": 0, "their_mean_span": "0.21 eV, or 37% of the shifts' mean size"}, "clean_face's_top_atoms'_binding_energies_in_r²SCAN_eV": ["O bonded to H and Si, 0.0 Å deep: 537.80", "O bonded to H and Si, 0.4 Å deep: 538.92", "Si bonded to 4 O, 1.7 Å deep: 108.88", "O bonded to 2 Si, 2.8 Å deep: 538.15"], "structure": {"about": "In Å, with z along the outward normal. The atoms with lines are numbered, and the rest of the species and the slab's nearest atoms follow.", "cell_ang": [[12.048, 0.0, 0.0], [-0.184, 12.041, 0.0], [0.0, 0.0, 21.0]], "atoms": ["B1 0.00 0.00 0.00", "O2 -0.99 0.92 -0.23", "Si3 1.01 -0.99 -3.02", "H -0.34 -1.09 0.36", "H 1.15 0.34 -0.05", "H 0.07 -0.86 -1.89", "O 1.72 0.44 -3.27", "O 0.19 -1.41 -4.35", "O 2.10 -2.14 -2.67", "Si -0.89 2.49 -0.72", "H -2.58 -0.10 -0.47", "O -2.35 3.10 -0.56", "O -0.36 2.56 -2.23", "O 0.20 3.32 0.17", "O -3.40 -0.59 -0.67", "H 0.20 3.19 1.12", "Si -1.38 -1.72 -4.50", "Si 3.19 1.04 -3.53", "Si 2.78 -2.87 -1.37", "O 1.60 -3.37 -0.38", "O -0.87 -3.99 -0.96", "O -2.24 -0.66 -3.63", "O 3.80 -1.77 -0.78", "O 4.17 0.39 -2.41", "H -3.37 -2.59 -0.58", "O -1.66 -3.20 -3.95"]}, "run_times": ["the ground state of a slab in VASP, in PBEsol and then r²SCAN and then HSE06, with its answer to a field (105 atoms): 1,006 s on 16 vCPUs (AMD EPYC).", "a core hole of a slab in VASP, in PBEsol and then r²SCAN and then HSE06, 3 runs (105 atoms): 438 to 692 s each on 16 vCPUs (AMD EPYC, Intel Xeon)."]}